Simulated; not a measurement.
{"title": "The residual resistivity of NiSi2 (fluorite) with F on sites of Si, 12.1 for each 100 of all its sites, which is 18% of its Si sites", "composition, at.%": {"Ni": 33.3, "Si": 54.6, "F": 12.1}, "the perfect crystal": "NiSi2 (fluorite), Fm-3m (225)", "series": ["The residual resistivity of NiSi2 (fluorite) with F on sites of Si", "The residual resistivity of NiSi2 (fluorite) with defects, about 12 for each 100 of all the crystal's sites", "The residual resistivity of silicides with F on sites of Si, about 12 for each 100 of all the crystal's sites"], "method": "The Kubo–Greenwood formula, summed by our own script on the levels and velocities of plane-wave PAW DFT in VASP 6.6.1, in r²SCAN, PBEsol and LDA, all on structures that PBEsol relaxed at 520 eV on 2×2×2 k-points. Each method has one self-consistent run on each cell, on 8 other inequivalent k-points, at 400 eV, with a Gaussian smearing of 0.1 eV and the PBE PAW datasets F, Si and Ni. These cells have no spin, since PBEsol, begun with parallel moments, had kept none over 0.15 μB by the end of its relaxation, though its iterations can lose weak ones. A periodic cell conducts perfectly by itself, so each one's conductivity, as a mean over directions, was summed with an added scattering rate η of 0.1 to 0.5 eV (a Lorentzian's half width), and fitted to 1/(ρ + aη) + cη. The result is the cells' mean ρ, and the extrapolation is our own. The atoms are at rest, so it leaves out phonons, as well as grain boundaries, surfaces, spin–orbit coupling and localisation beyond the cell.", "structures found by": "Three supercells of different shapes each had 69 Ni and 138 Si sites. In each, 25 random Si atoms were replaced by F. Each cell was shaken and relaxed on the learned potential PET-MAD, and PBEsol then relaxed its atoms and its cell. The disorder is frozen in, and wasn't annealed. We didn't calculate whether the crystal would hold so much, or would hold it in this form, so a real film may instead have other defects, clusters or a second phase.", "our tests": "We compared about 680 of our results with about 3 defects for each 100 sites, in PBEsol, with the dilute limit by another method and program, which they needn't match exactly. In hosts with ample carriers, about 530 defects with no spin gave a median of 0.99 times that limit, with four fifths between 0.78 and 1.22 times, and all between 0.3 and 2.5. Another 70 weak scatterers, whose limit is under 5 µΩ·cm, gave 0.8 to 2.3 times, and 34 that were run with spin 0.2 to 1.9. In semimetals and other hosts with few carriers, 46 gave 0.1 to 3.3 times. That leaves out the cases that we call unresolved and ten whose guests lay in another place, and no larger amount was compared. The functionals share these errors, so their spread is no bound on them.", "lab check": "This method narrowly passed its lab check on crystals. r²SCAN (or PBEsol, for three with moments) was off by a factor of 1.32 on average, where our limit for passing is 1.35, against the measured residual resistivities of 21 crystals with 2 to 26% of vacancies or solutes. It gave 0.6 to 1.3 times the measured value, but 3.5 times for one nitride whose perfect crystal is unstable. It put in the right order all ten pairs that differ only in amount, and whose measured values differ by over 20%. None had interstitials or exchanged atoms, and none was of NiAl, TiN, Ru, Mo, Rh or Ir.", "doubts": ["Some of these results are doubtful; see the notes after them."], "results": {"r²SCAN": {"the residual resistivity, in µΩ·cm": 209, "the same from each cell alone, µΩ·cm": [216, 180, 231], "the same from η of 0.2 to 0.6 eV, µΩ·cm": 211, "the same for the perfect crystal, which should give zero, µΩ·cm": 1.5, "states at the Fermi level, per eV and atom": 0.24, "the perfect crystal's states there": 0.26}, "PBEsol": {"the residual resistivity, in µΩ·cm": 192, "the same from each cell alone, µΩ·cm": [199, 168, 209], "the same from η of 0.2 to 0.6 eV, µΩ·cm": 193, "the same for the perfect crystal, which should give zero, µΩ·cm": 0.9, "states at the Fermi level, per eV and atom": 0.26, "the perfect crystal's states there": 0.3}, "LDA": {"the residual resistivity, in µΩ·cm": 188, "the same from each cell alone, µΩ·cm": [195, 164, 204], "the same from η of 0.2 to 0.6 eV, µΩ·cm": 189, "the same for the perfect crystal, which should give zero, µΩ·cm": 0.8, "states at the Fermi level, per eV and atom": 0.27, "the perfect crystal's states there": 0.31}}, "the methods' range, as % of their mean": 11, "the resistivity over the number of defects for each 100 of all the sites, µΩ·cm": {"r²SCAN": 17, "PBEsol": 16, "LDA": 16}, "each element's rough share of the states at the Fermi level within the atoms' spheres, in r²SCAN, %": {"Ni": 69, "Si": 26, "F": 4}, "the relaxed cells, in PBEsol": {"density, g/cm³": 4.69, "the perfect crystal's density, g/cm³": 4.87, "swelling over the perfect crystal with as many sites, % by volume (unsure by 0.5 points or more)": 0.8, "the largest principal strain of any cell against the perfect crystal, at equal volumes, % (unsure by up to 2 points)": 2.4, "rms move of the atoms from their sites, Å": 0.55, "shortest and typical distance from an atom of the first element to the nearest of the second, Å": {"F–F": [2.31, 2.5], "F–Ni": [1.82, 2.04], "F–Si": [1.61, 2.22], "Ni–Ni": [2.71, 3.59], "Ni–Si": [2.08, 2.26], "Si–Si": [2.4, 2.58]}}, "the first cell": {"vectors, Å": [[5.448, -7.991, 8.344], [-10.848, -8.039, -2.862], [7.992, -7.993, -11.006]], "atoms, Å": [["F", 3.79, -16.57, -6.14], ["F", -1.28, -16.21, -9.73], ["F", 2.55, -14.64, -7.06], ["F", 2.99, -17.08, -4.0], ["F", 3.82, -18.25, -2.08], ["F", 1.2, -11.03, -3.88], ["F", 2.46, -12.16, -2.04], ["F", 6.22, -9.59, -3.78], ["F", 0.82, -17.3, -3.11], ["F", 5.47, -11.77, -1.41], ["F", -1.16, -18.68, -3.81], ["F", -2.04, -14.42, -1.59], ["F", -3.92, -16.33, -1.4], ["F", -1.54, -16.88, -2.13], ["F", -4.16, -12.95, -1.33], ["F", -6.72, -11.87, -4.04], ["F", -1.58, -10.95, 1.24], ["F", 4.19, -9.01, 5.64], ["F", -3.83, -7.09, -1.65], ["F", 5.79, -10.12, -9.56], ["F", 0.08, -3.69, 1.14], ["F", 9.66, -13.2, -3.79], ["F", 1.29, -20.87, -6.76], ["F", 9.44, -15.78, -1.66], ["F", 11.12, -15.34, -4.0], ["Si", 1.31, -14.69, -9.9], ["Si", 4.05, -11.98, -7.03], ["Si", 3.91, -12.03, -9.89], ["Si", 6.99, -9.44, -6.66], ["Si", 7.07, -9.14, -9.08], ["Si", -1.29, -14.5, -9.56], ["Si", 0.99, -17.48, -7.17], ["Si", 4.07, -14.47, -3.97], ["Si", 6.62, -12.18, -4.33], ["Si", 6.67, -12.01, -7.1], ["Si", -1.42, -17.31, -6.76], ["Si", 6.69, -14.68, -1.32], ["Si", 6.71, -14.66, -3.99], ["Si", 8.53, -11.8, -1.36], ["Si", 9.03, -11.8, -4.5], ["Si", 1.48, -17.35, -4.67], ["Si", 6.65, -17.45, -1.35], ["Si", 3.99, -6.68, -6.71], ["Si", 9.88, -14.4, -0.81], ["Si", -3.81, -12.07, -9.44], ["Si", 1.45, -20.13, -3.81], ["Si", 3.42, -17.05, -0.97], ["Si", 1.3, -9.4, -7.01], ["Si", -1.29, -14.66, -6.94], ["Si", 1.4, -12.03, -6.93], ["Si", 4.03, -9.29, -4.32], ["Si", 4.11, -9.32, -6.97], ["Si", -4.05, -14.69, -6.85], ["Si", -3.88, -14.54, -9.47], ["Si", -1.26, -12.09, -7.03], ["Si", 1.31, -14.46, -4.25], ["Si", 4.04, -11.98, -4.27], ["Si", 6.84, -9.28, -1.22], ["Si", -1.36, -14.84, -4.37], ["Si", 4.07, -14.76, 1.49], ["Si", 4.07, -14.52, -1.25], ["Si", 6.76, -11.89, 1.47], ["Si", -0.9, -17.67, -0.85], ["Si", 1.19, -14.89, -1.01], ["Si", 6.68, -14.69, 1.38], ["Si", -6.79, -12.1, -6.86], ["Si", 9.43, -12.1, 1.68], ["Si", -4.14, -9.42, -6.63], ["Si", -4.21, -12.05, -6.75], ["Si", -1.26, -9.37, -4.13], ["Si", -1.38, -9.38, -6.84], ["Si", 1.3, -6.67, -4.19], ["Si", -1.3, -12.22, -4.13], ["Si", 1.57, -9.24, -1.4], ["Si", 1.39, -9.32, -4.06], ["Si", 4.09, -6.6, -1.32], ["Si", 3.97, -6.74, -4.09], ["Si", -3.94, -12.09, -4.14], ["Si", 1.35, -11.99, 1.41], ["Si", 1.06, -12.49, -1.14], ["Si", 4.12, -9.31, 1.51], ["Si", 4.18, -9.19, -1.18], ["Si", -4.13, -14.66, -4.33], ["Si", -1.36, -12.06, -1.38], ["Si", 1.36, -14.76, 1.62], ["Si", 4.07, -11.96, 4.14], ["Si", 4.03, -12.0, 1.44], ["Si", 6.78, -9.33, 4.2], ["Si", -1.43, -14.54, 1.44], ["Si", 1.27, -4.06, -4.15], ["Si", -6.8, -9.25, -4.12], ["Si", -1.49, -17.41, 1.58], ["Si", -4.07, -6.66, -4.2], ["Si", -4.04, -9.45, -4.08], ["Si", -1.27, -6.61, -1.37], ["Si", -1.34, -6.7, -4.1], ["Si", 1.32, -4.0, -1.43], ["Si", -1.35, -9.27, 1.09], ["Si", -1.28, -9.4, -1.45], ["Si", 1.29, -6.66, 1.34], ["Si", 1.37, -6.63, -1.31], ["Si", -6.76, -12.1, -1.37], ["Si", -4.01, -9.65, -1.44], ["Si", 1.19, -9.37, 4.0], ["Si", 1.44, -9.36, 1.34], ["Si", 4.03, -6.72, 3.99], ["Si", 4.13, -6.65, 1.39], ["Si", -4.14, -12.15, 1.4], ["Si", -1.29, -14.7, 4.1], ["Si", -4.12, -4.0, -1.57], ["Si", 1.39, -12.02, 4.14], ["Si", 3.86, -8.85, 7.3], ["Si", -4.25, -14.79, 4.12], ["Si", -4.15, -14.79, 1.47], ["Si", -1.46, -12.06, 4.03], ["Si", -9.49, -9.48, -4.16], ["Si", -6.75, -6.71, -1.55], ["Si", -6.62, -9.52, -1.52], ["Si", 3.9, -14.65, -9.71], ["Si", -1.4, -3.99, -1.43], ["Si", -9.28, -9.56, -1.52], ["Si", -4.14, -9.31, 1.28], ["Si", 6.49, -14.72, -7.12], ["Si", -1.43, -6.61, 1.25], ["Si", 9.38, -12.19, -6.88], ["Si", 1.26, -17.44, -9.79], ["Si", -4.05, -12.22, 4.02], ["Si", 6.57, -17.39, -4.21], ["Si", -1.44, -9.31, 4.08], ["Si", 1.15, -6.69, 3.89], ["Si", -6.83, -12.1, 1.25], ["Si", 3.37, -17.77, -7.17], ["Si", 6.66, -20.11, -4.3], ["Si", 9.14, -17.36, -4.34], ["Si", 1.5, -22.7, -3.99], ["Si", 3.95, -20.11, -4.29], ["Si", -1.32, -14.76, -12.48], ["Si", 1.35, -12.03, -9.68], ["Ni", 0.09, -16.16, -11.29], ["Ni", 2.56, -13.36, -11.25], ["Ni", 5.1, -10.6, -11.37], ["Ni", -0.31, -18.66, -8.58], ["Ni", 2.43, -16.05, -8.43], ["Ni", 5.26, -13.3, -8.43], ["Ni", 8.31, -10.69, -8.09], ["Ni", 2.15, -19.16, -5.82], ["Ni", 5.44, -15.79, -5.39], ["Ni", 7.81, -13.48, -5.73], ["Ni", 5.46, -18.92, -2.91], ["Ni", 7.84, -16.19, -2.82], ["Ni", 11.05, -13.31, -2.31], ["Ni", -2.55, -13.47, -11.03], ["Ni", -2.77, -15.98, -8.1], ["Ni", 0.18, -13.45, -8.29], ["Ni", 2.71, -10.63, -8.35], ["Ni", 5.68, -7.8, -7.79], ["Ni", 0.19, -15.88, -5.73], ["Ni", 2.84, -13.35, -5.62], ["Ni", 5.38, -10.72, -5.65], ["Ni", 0.16, -19.07, -2.28], ["Ni", 2.59, -15.59, -2.53], ["Ni", 5.41, -13.22, -2.66], ["Ni", 7.77, -10.64, -3.04], ["Ni", 5.31, -16.1, 0.02], ["Ni", 8.15, -13.38, 0.14], ["Ni", -5.45, -13.43, -8.2], ["Ni", -2.85, -10.69, -7.91], ["Ni", -2.67, -13.33, -5.64], ["Ni", -0.06, -10.71, -5.62], ["Ni", 2.53, -8.06, -5.59], ["Ni", -2.92, -15.7, -2.92], ["Ni", -0.19, -13.76, -2.66], ["Ni", 3.08, -10.41, -2.73], ["Ni", 5.34, -7.95, -2.74], ["Ni", -0.01, -16.11, 0.48], ["Ni", 2.66, -13.5, 0.29], ["Ni", 5.34, -10.62, 0.15], ["Ni", 5.38, -13.39, 2.81], ["Ni", 8.15, -10.77, 3.02], ["Ni", -5.54, -10.74, -5.36], ["Ni", -2.66, -8.08, -5.39], ["Ni", -5.33, -13.47, -2.81], ["Ni", -2.56, -10.73, -2.85], ["Ni", 0.07, -7.99, -2.72], ["Ni", 2.62, -5.41, -2.8], ["Ni", -2.89, -13.52, 0.03], ["Ni", 0.26, -10.62, -0.2], ["Ni", 2.72, -7.91, 0.08], ["Ni", -2.74, -16.01, 2.87], ["Ni", 0.02, -13.32, 2.81], ["Ni", 2.7, -10.66, 2.81], ["Ni", 5.51, -7.9, 2.76], ["Ni", 5.47, -10.72, 5.53], ["Ni", -8.02, -10.8, -2.91], ["Ni", -5.35, -8.05, -2.81], ["Ni", -2.68, -5.35, -2.84], ["Ni", -5.38, -10.8, -0.03], ["Ni", -2.75, -8.06, -0.13], ["Ni", 0.01, -5.29, -0.01], ["Ni", -5.55, -13.47, 2.68], ["Ni", -2.89, -10.64, 2.81], ["Ni", -0.11, -8.11, 2.54], ["Ni", 2.65, -5.38, 2.65], ["Ni", -2.72, -13.48, 5.38], ["Ni", -0.1, -10.76, 5.35], ["Ni", 2.38, -7.95, 5.15], ["Ni", -2.74, -16.16, -13.68]]}, "notes_on_the_results": {"doubts": ["In the relaxation up to 16% of a cell's atoms on sites moved by over 0.6 Å, so the lattice has partly rebuilt itself, and the name says only how it began.", "A relaxation stopped early, with forces of up to 0.64 eV/Å and pressures of up to 0.3 GPa."]}, "run_times": ["relaxations with the learned potential PET-MAD, and not DFT, 4 runs (207 atoms): 50 to 315 s each on 4 vCPUs (AMD EPYC, Intel Xeon).", "PBEsol test for moments, in VASP, 4 runs (207 atoms): 1,454 to 1,818 s each on 32 vCPUs (AMD EPYC, Intel Xeon).", "PBEsol relaxation, in VASP, 13 runs (207 atoms): 617 to 9,082 s each on 32 vCPUs (AMD EPYC, Intel Xeon).", "r²SCAN single point with optical matrix elements, in VASP, 6 runs (207 atoms): 1,464 to 4,810 s each on 32 vCPUs (AMD EPYC, Intel Xeon).", "PBEsol single point with optical matrix elements, in VASP, 6 runs (207 atoms): 966 to 2,701 s each on 32 vCPUs (AMD EPYC, Intel Xeon).", "LDA single point with optical matrix elements, in VASP, 6 runs (207 atoms): 966 to 4,725 s each on 32 vCPUs (AMD EPYC, Intel Xeon)."]}